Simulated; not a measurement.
{"formula": "ZnGa5Al", "space_group": "P4/mmm", "property": "relaxed structure and formation energy", "method": {"name": "r²SCAN", "program": "dft", "known_error": "On alloys and other crystals with few anions or none in our tests, it missed measured formation enthalpies by 0.05 eV per atom and volumes by 1.5% on average. Its competing phases and elements may have used any of our builds. Put on one zero, their energies agreed within 0.13 meV per atom in nine of ten, but about one magnetic run in fifty ended in another state."}, "notes": ["The hull is built from a list of measured and predicted phases of these elements, in the same method. Most of those were relaxed by a learned potential and then loosely by DFT, which in a few left the potential's cell as it was.", "The states at the Fermi level are averaged over about 0.1 eV.", "A label such as Ga1 counts that element's sites, in the structure's order.", "The formation energy is relative to hcp Zn, α-Ga and fcc Al.", "Our list of phases has no other structure of this formula, so none was compared."], "structure": {"cell": {"a": 3.965, "c": 7.849}, "sites": [["Zn", "1a", 0, 0, 0], ["Ga", "1d", 0.5, 0.5, 0.5], ["Ga", "4i", 0, 0.5, 0.2284], ["Al", "1b", 0, 0, 0.5]], "relaxed_in": "r²SCAN", "before_relaxation": {"source": "a calculated one from the Alexandria database", "space_group": "P4/mmm", "cell": {"a": 4.228, "c": 7.314}, "sites": [["Zn", "1a", 0, 0, 0], ["Ga", "1d", 0.5, 0.5, 0.5], ["Ga", "4i", 0, 0.5, 0.2274], ["Al", "1b", 0, 0, 0.5]]}}, "values": {"formation_energy_eV_per_atom": 0.118, "energy_above_hull_meV_per_atom": 118, "cohesive_energy_eV_per_atom": 2.63, "band_gap_eV": 0.0, "states_at_fermi_level_per_eV_per_atom": 0.35, "unenhanced_sommerfeld_coefficient_mJ_per_K2_per_mol_of_atoms": 0.82, "density_g_per_cm3": 5.93, "volume_Å3_per_atom": 17.63, "magnetic_order": "none", "dimensions_of_bonding": 3, "is_polar": false, "nearest_neighbours_Å": {"Zn–Ga": 2.67, "Ga–Al": 2.8}, "neighbours": {"Zn": "8 Ga at 2.67 Å [distorted cube]", "Ga1": "4 Al at 2.80 Å and 8 Ga at 2.91 Å [cuboctahedron]", "Ga2": "2 Zn at 2.67 Å, 6 Ga (4 at 2.80 and 2 at 2.91 Å) and 2 Al at 2.91 Å", "Al": "12 Ga (4 at 2.80 and 8 at 2.91 Å) [cuboctahedron]"}, "shortest_distances_of_other_pairs_Å": {"Zn–Al": 3.92, "Zn–Zn": 3.97, "Al–Al": 3.97}, "lowest_mixture_of_other_formulas": [{"formula": "Ga", "share_of_atoms": 0.714}, {"formula": "Al", "share_of_atoms": 0.143}, {"formula": "Zn", "share_of_atoms": 0.143}], "energy_above_that_mixture_meV_per_atom": 118}, "notes_on_the_results": {"notes": ["DFT reaches this structure both by itself and after a learned potential has taken the relaxation's first steps. No distortion of lower symmetry was looked for, except any that an order of spins or orbitals brings, so the crystal may be unstable against one.", "No moments survive from a start with parallel spins."]}, "run_times": {"relaxation_and_ground_state": ["The learned potential PET-MAD, first guess at the structure, which DFT may not use (7 atoms): 12 s on 4 vCPUs (AMD EPYC).", "r²SCAN single point, 4 runs (7 atoms): from 7 s (294 k-points, light settings) to 11 s (64 k-points, spin-polarised) on 4 vCPUs, summing to 39 s.", "r²SCAN relaxation, 3 runs (7 atoms): from 9 s (128 k-points, 4 steps) to 21 s (294 k-points, 7 steps) on 4 vCPUs, summing to 47 s.", "r²SCAN relaxation (7 atoms, 810 k-points, 4 steps): 9 s on 16 vCPUs (AMD EPYC).", "r²SCAN single point with band energies (7 atoms, 384 k-points, bands at 186 k-points): 12 s on 4 vCPUs (AMD EPYC).", "Together these used 9.7 vCPU-minutes."]}}